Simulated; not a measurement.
{"formula": "Rb2CaPaSe4", "space_group": "P2/m", "property": "electric field gradients and quadrupole couplings", "method": {"name": "r²SCAN+rVV10", "program": "dft", "known_error": "In our tests on 74 crystals, none a known magnet or with a U, 83 quadrupole couplings lay typically 10% from the measured ones, but small ones can be far off, and in four salts with nearly degenerate d orbitals Fe's Mössbauer splittings were mostly 1.6 to 3 times too large."}, "notes": ["The gradients are for atoms at rest. Vzz is the tensor's principal value of largest size. A coupling is the size of eQVzz/h, for the isotope's tabulated quadrupole moment Q (Stone, IAEA, INDC(NDS)-0833, 2021). A site's number counts its element's sites in the structure's order.", "Spin–orbit coupling is left out, which can move the gradients at and beside Pa. In our tests it moved some heavy elements' by next to nothing, and Bi's in Bi₂Se₃ by over half.", "The gradients are those of the magnetic state, whose order, uneven filling of the orbitals or slight distortion can give a site a gradient or an asymmetry that the structure's symmetry forbids. Where it makes a site's atoms differ, the largest is given. An NQR line leaves out the hyperfine field of that order, which would split it.", "The remaining notes are on the crystal's structure and ground state.", "Few compounds of Pa have been made, so a missing competing phase is likelier than usual.", "A partly filled 5f shell has several states in r²SCAN, and a calculation can end in one that is up to 0.1 eV per atom above the lowest, with another gap and another ranking of the magnetic orders.", "r²SCAN puts the filled 5f levels of protactinium too high and the empty ones too low, so the real gap may be much wider than r²SCAN's.", "With spin–orbit coupling a gap in r²SCAN+rVV10 is usually too narrow, so it needn't be nearer the real one than the gap without.", "r²SCAN+rVV10 can choose the wrong magnetic order, or give one to a crystal that really has none."], "caution": "Some of these results are doubtful; see the notes after them.", "values": {"sites": {"Rb1": {"Vzz_1e21_V_per_m2": -4.46, "asymmetry": 0.22, "Vzz_axis": "at 48° to its shortest bond (to Se)", "isotope": "87Rb", "quadrupole_coupling_size_MHz": 14.4, "highest_NQR_line_MHz": 7.26}, "Rb2": {"Vzz_1e21_V_per_m2": -5.37, "asymmetry": 0.29, "Vzz_axis": "at 45° to its shortest bond (to Se)", "isotope": "87Rb", "quadrupole_coupling_size_MHz": 17.3, "highest_NQR_line_MHz": 8.79}, "Ca": {"Vzz_1e21_V_per_m2": 0.94, "asymmetry": 0.05, "isotope": "43Ca", "quadrupole_coupling_size_MHz": 0.927, "highest_NQR_line_MHz": 0.199}, "Pa": {"Vzz_1e21_V_per_m2": null}, "Se1": {"Vzz_1e21_V_per_m2": 1.05, "asymmetry": 0.02}, "Se2": {"Vzz_1e21_V_per_m2": -2.43, "asymmetry": 0.2}}}, "structure": {"cell": {"a": 7.398, "b": 4.321, "c": 8.249, "beta": 107.47}, "sites": [["Rb", "1a", 0, 0, 0], ["Rb", "1e", 0.5, 0.5, 0], ["Ca", "1f", 0, 0.5, 0.5], ["Pa", "1g", 0.5, 0, 0.5], ["Se", "2m", 0.2453, 0, 0.6983], ["Se", "2n", 0.2756, 0.5, 0.3004]], "relaxed_in": "r²SCAN+rVV10", "starting_structure": "a calculated one from the Alexandria database"}, "ground_state": {"method": "r²SCAN+rVV10", "program": "dft", "energy_above_hull_meV_per_atom": 0, "magnetic_order": "antiferromagnetic"}, "notes_on_the_results": {"notes": ["In 10²¹ V/m², Vzz comes out as −15.9 (asymmetry 0.89) at Pa. That isn't given as a value, since the f shell may be partly filled, and this calculation can't be relied on for which of its orbitals are filled.", "Where the asymmetry is near 1, Vzz's sign and axis say little.", "The remaining notes are on the crystal's structure and ground state.", "The ground state's moments on protactinium are the spins alone, without the orbital moments that spin–orbit coupling brings. The real moments on protactinium, and their order, may be quite different, or they may vanish."]}, "run_times": {"this_property": ["r²SCAN+rVV10 single point with electric field gradients (16 atoms, 90 k-points, spin-polarised): 94 s on 16 vCPUs (Intel Xeon)."]}}